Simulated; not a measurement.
{"material": "amorphous B₀.₈Si₀.₂O₀.₆₄N₀.₆₄ on GaAs", "family": "amorphous insulators on silicon, germanium and other cubic channels", "design": {"channel": "GaAs", "host": "B", "guest": "Si", "share": 0.2, "nitrogen": 0.5}, "what": "one periodic stack of amorphous B₀.₈Si₀.₂O₀.₆₄N₀.₆₄ and GaAs(001), with two interfaces", "formula": "Ga48As40B64N56O56Si16", "method": "A stack is periodic, with two abrupt interfaces on GaAs(001), and has no native oxide, interlayer, hydrogen or fixed charge. Both of the channel's faces end in Ga. The insulator has just enough extra anions to take the electrons of the faces' cut bonds. The insulator was melted and quenched between the faces by the learned potential PET-MAD, with every mass set to 25 u, under restraints that keep the channel whole, its back bonds free of anions, the anions apart and the film unpolarised. Then r²SCAN relaxed it for up to about eight steps at one k-point, with the channel's inner planes held, and lined up the two sides by the potentials at their atoms. The insulator's edges are medians over 6 cells of the glass alone, which PET-MAD quenched and r²SCAN relaxed. They are from PBE0 with 1/ε∞ of exact exchange, in one snapshot of PET-MAD's zero-point and 300 K vibrations. The channel's edges are HSE06's at r²SCAN's lattice, with the valence edge raised as spin–orbit coupling raises r²SCAN's. The code is our DFT code, but for the channel's lattice and spin–orbit shift and the glass's ε∞, which are VASP's.", "check_against_measurements": {"summary": "This method failed its check, against internal photoemission from one group on 12 channels and photoemission from seven groups on silicon. Between channels, a change in the insulator's conduction edge over the channel's valence edge was 0.68 eV off (root mean square), where 0.5 was allowed and predicting no change gives 0.70. A change of insulator was 0.69 eV off for electrons, against 0.64, and 0.87 for holes, against 0.92. Without silica, both were about twice as far off as predicting no change. Against internal photoemission, the conduction edges of insulators other than silica lay 0.5 eV too low on silicon, on average, and 0.5 eV too high on germanium. Barriers for holes were 0.7 eV too high on average, and Al₂O₃'s and HfO₂'s on silicon 0.9 to 2.3 eV too high. Nine of the alloy channels weren't compared, SiGe among them. The channel's gap, which the barrier for electrons subtracts, is unchecked, as are the density, the permittivity and the bonds.", "properties": {}}, "caveats": ["The potential feels no long-range field, and it sets where the ions near the interface end up, and so the interface's dipole. Melting eight pairs again in r²SCAN moved their mean barriers by up to 0.7 eV, and the standard errors leave that out.", "A stack has a gap if r²SCAN gives it over 0.3 eV at its one k-point. The others are averaged in, and the mean is unsound if they are the majority.", "By our own rule, a cell is partly crystallised if its cations' strongest Bragg peak is over half a perfect crystal's. Glassy ones have 0.15 to 0.4 of it, and some lie between.", "The hybrid's gaps of these glasses can miss those of real films by about 2 eV either way. Silica's is 9.9 eV against a measured 8.9 (Afanas'ev and Stesmans, 2000)."], "this_stack": {"electron_barrier_ev": null, "hole_barrier_ev": null, "r2scan_gap_at_one_k_point_ev": 0.087}, "mean_of_all_stacks": {"electron_barrier_ev": null, "hole_barrier_ev": null, "percent_with_a_gap": 20.0}, "partly_crystallised": false, "strongest_bragg_peak_of_the_cations": 0.14, "mean_atom_of_the_channel_faces": {"bonds_to_insulator_anions": 1.875, "bonds_to_insulator_cations": 0.25, "bonds_along_the_face": 0.0, "share_with_under_four_bonds": 0.125}, "largest_force_left_ev_angstrom": 0.095, "quench_ps": 13.8, "structure_from_learned_potential": {"lattice_angstrom": [[11.336, 0.0, 0.0], [0.0, 11.336, 0.0], [0.0, 0.0, 34.76]], "sites_fractional": [["Ga", 0.0298, 0.014, 0.4089], ["Ga", 0.2492, 0.2736, 0.4122], ["Ga", 0.9823, 0.4956, 0.4085], ["Ga", 0.2283, 0.7256, 0.4036], ["Ga", 0.5517, 0.0736, 0.408], ["Ga", 0.7824, 0.2905, 0.4062], ["Ga", 0.5103, 0.5259, 0.4189], ["Ga", 0.7566, 0.746, 0.4008], ["As", 0.1252, 0.3837, 0.3668], ["As", 0.376, 0.1355, 0.3695], ["As", 0.1301, 0.8771, 0.3653], ["As", 0.3826, 0.6225, 0.3698], ["As", 0.6223, 0.3883, 0.3715], ["As", 0.8852, 0.1303, 0.3699], ["As", 0.6288, 0.8922, 0.3712], ["As", 0.8767, 0.6213, 0.362], ["Ga", 0.0052, 0.2528, 0.3266], ["Ga", 0.259, 0.0018, 0.3264], ["Ga", 0.0027, 0.7533, 0.3249], ["Ga", 0.2533, 0.5012, 0.3262], ["Ga", 0.5029, 0.2563, 0.3277], ["Ga", 0.7572, 0.0063, 0.3272], ["Ga", 0.5017, 0.757, 0.3281], ["Ga", 0.7457, 0.4981, 0.3253], ["As", 0.125, 0.125, 0.2854], ["As", 0.375, 0.375, 0.2854], ["As", 0.125, 0.625, 0.2854], ["As", 0.375, 0.875, 0.2854], ["As", 0.625, 0.125, 0.2854], ["As", 0.875, 0.375, 0.2854], ["As", 0.625, 0.625, 0.2854], ["As", 0.875, 0.875, 0.2854], ["Ga", 0.0, 0.0, 0.2446], ["Ga", 0.25, 0.25, 0.2446], ["Ga", 0.0, 0.5, 0.2446], ["Ga", 0.25, 0.75, 0.2446], ["Ga", 0.5, 0.0, 0.2446], ["Ga", 0.75, 0.25, 0.2446], ["Ga", 0.5, 0.5, 0.2446], ["Ga", 0.75, 0.75, 0.2446], ["As", 0.125, 0.375, 0.2038], ["As", 0.375, 0.125, 0.2038], ["As", 0.125, 0.875, 0.2038], ["As", 0.375, 0.625, 0.2038], ["As", 0.625, 0.375, 0.2038], ["As", 0.875, 0.125, 0.2038], ["As", 0.625, 0.875, 0.2038], ["As", 0.875, 0.625, 0.2038], ["Ga", 0.0, 0.25, 0.1631], ["Ga", 0.25, 0.0, 0.1631], ["Ga", 0.0, 0.75, 0.1631], ["Ga", 0.25, 0.5, 0.1631], ["Ga", 0.5, 0.25, 0.1631], ["Ga", 0.75, 0.0, 0.1631], ["Ga", 0.5, 0.75, 0.1631], ["Ga", 0.75, 0.5, 0.1631], ["As", 0.125, 0.125, 0.1223], ["As", 0.375, 0.375, 0.1223], ["As", 0.125, 0.625, 0.1223], ["As", 0.375, 0.875, 0.1223], ["As", 0.625, 0.125, 0.1223], ["As", 0.875, 0.375, 0.1223], ["As", 0.625, 0.625, 0.1223], ["As", 0.875, 0.875, 0.1223], ["Ga", 0.0006, 0.997, 0.0817], ["Ga", 0.2569, 0.2429, 0.0828], ["Ga", 0.005, 0.496, 0.083], ["Ga", 0.25, 0.7491, 0.0825], ["Ga", 0.4959, 0.0043, 0.083], ["Ga", 0.7499, 0.2534, 0.082], ["Ga", 0.5028, 0.4963, 0.0829], ["Ga", 0.7535, 0.7528, 0.0821], ["As", 0.135, 0.3704, 0.0434], ["As", 0.379, 0.1231, 0.0377], ["As", 0.1329, 0.8753, 0.0415], ["As", 0.3806, 0.6222, 0.0429], ["As", 0.6252, 0.3743, 0.0388], ["As", 0.8715, 0.1279, 0.0419], ["As", 0.6262, 0.8884, 0.0445], ["As", 0.8876, 0.6252, 0.0422], ["Ga", 0.0384, 0.212, 0.0104], ["Ga", 0.2412, 0.0094, 0.9977], ["Ga", 0.0088, 0.7506, 0.0014], ["Ga", 0.2881, 0.4688, 0.0051], ["Ga", 0.5054, 0.2439, 0.9959], ["Ga", 0.7292, 0.022, 0.0011], ["Ga", 0.5284, 0.7385, 0.0093], ["Ga", 0.7266, 0.5392, 0.0093], ["B", 0.1301, 0.0102, 0.6287], ["O", 0.8235, 0.9293, 0.9726], ["N", 0.4606, 0.9009, 0.8242], ["O", 0.3358, 0.3491, 0.7292], ["O", 0.7679, 0.7207, 0.5658], ["B", 0.7784, 0.184, 0.5343], ["B", 0.8643, 0.8664, 0.8645], ["O", 0.1465, 0.4613, 0.6994], ["N", 0.773, 0.7916, 0.85], ["O", 0.0181, 0.3021, 0.5788], ["B", 0.4037, 0.4652, 0.731], ["O", 0.327, 0.9371, 0.592], ["O", 0.2371, 0.0138, 0.6469], ["N", 0.4202, 0.5076, 0.7687], ["N", 0.8185, 0.7499, 0.4506], ["B", 0.2242, 0.0966, 0.8962], ["O", 0.713, 0.2101, 0.5015], ["N", 0.8281, 0.8692, 0.9051], ["B", 0.7094, 0.1305, 0.4715], ["N", 0.8784, 0.5105, 0.5661], ["O", 0.6522, 0.723, 0.9055], ["B", 0.2008, 0.9081, 0.9224], ["O", 0.9048, 0.12, 0.8589], ["B", 0.1709, 0.9824, 0.8221], ["B", 0.0696, 0.6215, 0.797], ["N", 0.1221, 0.1111, 0.9792], ["Si", 0.7908, 0.0132, 0.6636], ["O", 0.6295, 0.6007, 0.6723], ["B", 0.4277, 0.3543, 0.4662], ["Si", 0.8917, 0.202, 0.8964], ["O", 0.4463, 0.9708, 0.6461], ["O", 0.902, 0.7078, 0.6233], ["O", 0.7503, 0.1732, 0.9111], ["B", 0.1969, 0.9049, 0.7537], ["B", 0.6723, 0.3479, 0.7952], ["O", 0.6576, 0.059, 0.7564], ["O", 0.2416, 0.5946, 0.8926], ["Si", 0.4055, 0.1339, 0.5029], ["N", 0.1678, 0.7927, 0.9066], ["Si", 0.9312, 0.8169, 0.4739], ["B", 0.4039, 0.9447, 0.4591], ["O", 0.9703, 0.1453, 0.9319], ["N", 0.5739, 0.6486, 0.7415], ["N", 0.7615, 0.4155, 0.7744], ["B", 0.1148, 0.541, 0.948], ["B", 0.3757, 0.456, 0.8039], ["Si", 0.0995, 0.23, 0.7497], ["B", 0.9702, 0.0152, 0.6138], ["O", 0.292, 0.9677, 0.7411], ["B", 0.833, 0.3777, 0.7417], ["N", 0.038, 0.7186, 0.4917], ["B", 0.4413, 0.1723, 0.5769], ["N", 0.5362, 0.5287, 0.9302], ["B", 0.0898, 0.2211, 0.5959], ["B", 0.9178, 0.3478, 0.4724], ["O", 0.2244, 0.7326, 0.456], ["Si", 0.4893, 0.7815, 0.5024], ["B", 0.4445, 0.538, 0.5051], ["O", 0.5013, 0.273, 0.5675], ["Si", 0.5835, 0.6638, 0.9409], ["Si", 0.7101, 0.6715, 0.4708], ["B", 0.486, 0.618, 0.7709], ["O", 0.8001, 0.2688, 0.5611], ["N", 0.6395, 0.7945, 0.7926], ["B", 0.7378, 0.7891, 0.8895], ["N", 0.3199, 0.7504, 0.8534], ["O", 0.953, 0.9209, 0.8453], ["N", 0.2991, 0.1784, 0.8913], ["B", 0.8358, 0.8076, 0.7134], ["N", 0.4256, 0.0776, 0.549], ["B", 0.2205, 0.7493, 0.707], ["B", 0.3531, 0.8725, 0.8403], ["N", 0.1421, 0.0211, 0.9132], ["N", 0.3834, 0.3259, 0.8055], ["N", 0.4916, 0.9435, 0.717], ["O", 0.147, 0.2354, 0.7049], ["N", 0.4866, 0.4655, 0.5381], ["Si", 0.6416, 0.9545, 0.7244], ["O", 0.4709, 0.0464, 0.4698], ["O", 0.8236, 0.0728, 0.5387], ["B", 0.3814, 0.955, 0.5576], ["O", 0.0736, 0.633, 0.8318], ["B", 0.5589, 0.6061, 0.6379], ["B", 0.3824, 0.8357, 0.9523], ["B", 0.2992, 0.2498, 0.6225], ["N", 0.4429, 0.2798, 0.5006], ["Si", 0.0516, 0.4766, 0.7352], ["N", 0.4448, 0.1236, 0.7582], ["O", 0.3983, 0.3038, 0.4322], ["O", 0.6162, 0.4088, 0.8254], ["O", 0.9709, 0.2333, 0.4726], ["B", 0.7159, 0.6879, 0.5326], ["B", 0.4819, 0.3381, 0.5349], ["B", 0.5205, 0.9676, 0.6759], ["N", 0.6087, 0.2347, 0.7933], ["N", 0.0096, 0.5056, 0.9329], ["O", 0.2911, 0.9639, 0.4468], ["B", 0.8874, 0.1672, 0.7222], ["O", 0.9133, 0.4569, 0.7254], ["O", 0.0118, 0.7102, 0.561], ["O", 0.1237, 0.6619, 0.9629], ["B", 0.3204, 0.7394, 0.5295], ["N", 0.1311, 0.1156, 0.4389], ["O", 0.0838, 0.3678, 0.7644], ["B", 0.9823, 0.0375, 0.8456], ["B", 0.7348, 0.7432, 0.8138], ["O", 0.4631, 0.8406, 0.4592], ["O", 0.6646, 0.1672, 0.4364], ["N", 0.8491, 0.9781, 0.6192], ["O", 0.819, 0.2676, 0.7293], ["N", 0.7218, 0.8239, 0.7292], ["B", 0.298, 0.4028, 0.9366], ["N", 0.5853, 0.547, 0.6027], ["Si", 0.3482, 0.2374, 0.7679], ["N", 0.2176, 0.4694, 0.9573], ["B", 0.2402, 0.7135, 0.8829], ["B", 0.299, 0.5034, 0.8738], ["B", 0.8482, 0.5101, 0.5234], ["B", 0.5187, 0.8049, 0.8082], ["B", 0.0827, 0.2261, 0.4569], ["N", 0.4582, 0.6903, 0.8025], ["N", 0.6268, 0.1392, 0.9728], ["B", 0.686, 0.1591, 0.9405], ["O", 0.2053, 0.2568, 0.5988], ["N", 0.8668, 0.0907, 0.6931], ["O", 0.9906, 0.9098, 0.4458], ["N", 0.0489, 0.9131, 0.6255], ["B", 0.3724, 0.6578, 0.8304], ["O", 0.0814, 0.6166, 0.4284], ["N", 0.634, 0.751, 0.5072], ["N", 0.3888, 0.8553, 0.5319], ["N", 0.292, 0.9135, 0.9529], ["B", 0.5567, 0.592, 0.7035], ["B", 0.4062, 0.0085, 0.7395], ["N", 0.1402, 0.8117, 0.7302], ["N", 0.4069, 0.3646, 0.9656], ["B", 0.0414, 0.7311, 0.7389], ["N", 0.9063, 0.4052, 0.509], ["N", 0.8757, 0.3965, 0.4365], ["B", 0.0861, 0.7531, 0.9363], ["N", 0.7629, 0.5903, 0.509], ["N", 0.4723, 0.7644, 0.9557], ["N", 0.0698, 0.6128, 0.7571], ["Si", 0.518, 0.3011, 0.8276], ["B", 0.0749, 0.0929, 0.9421], ["B", 0.6484, 0.746, 0.754], ["Si", 0.9202, 0.8444, 0.6342], ["N", 0.6549, 0.6584, 0.9841], ["N", 0.6484, 0.9897, 0.6755], ["O", 0.8587, 0.8581, 0.6777], ["O", 0.3929, 0.1787, 0.6135], ["O", 0.3018, 0.3201, 0.6549], ["B", 0.1157, 0.6843, 0.46], ["O", 0.2162, 0.185, 0.7725], ["O", 0.0911, 0.0689, 0.8328], ["O", 0.8811, 0.8909, 0.5117], ["B", 0.227, 0.0628, 0.4591], ["N", 0.9059, 0.3431, 0.8911], ["Si", 0.9093, 0.3635, 0.5573], ["O", 0.2058, 0.7228, 0.539], ["B", 0.7742, 0.5322, 0.7875], ["O", 0.9265, 0.7485, 0.7311], ["O", 0.483, 0.2675, 0.8711], ["N", 0.4503, 0.4797, 0.4681], ["N", 0.0587, 0.1067, 0.6108], ["O", 0.6348, 0.6338, 0.4324], ["N", 0.4446, 0.5229, 0.6982], ["B", 0.5363, 0.5112, 0.5719], ["N", 0.4497, 0.666, 0.6421], ["O", 0.2665, 0.1163, 0.4924], ["Si", 0.2295, 0.3449, 0.6932], ["B", 0.3389, 0.9747, 0.629], ["B", 0.8196, 0.9923, 0.5091], ["O", 0.7542, 0.0197, 0.4763], ["N", 0.9881, 0.8138, 0.952], ["N", 0.4056, 0.6585, 0.5122], ["B", 0.5735, 0.1376, 0.7683], ["B", 0.0866, 0.7185, 0.5303], ["N", 0.3163, 0.3945, 0.8955], ["O", 0.2616, 0.9589, 0.8458], ["N", 0.2891, 0.6817, 0.69], ["B", 0.8796, 0.876, 0.9427], ["N", 0.3457, 0.5307, 0.8357], ["N", 0.7865, 0.6363, 0.7997], ["B", 0.4804, 0.4466, 0.9475], ["Si", 0.8918, 0.6549, 0.5792], ["O", 0.982, 0.1542, 0.7499], ["B", 0.3659, 0.2779, 0.884], ["B", 0.9597, 0.4247, 0.9114], ["O", 0.1531, 0.3211, 0.4544], ["B", 0.387, 0.6229, 0.6733], ["O", 0.1487, 0.9212, 0.7888]]}, "structure_after_r2scan": {"lattice_angstrom": [[11.336, 0.0, 0.0], [0.0, 11.336, 0.0], [0.0, 0.0, 34.76]], "sites_fractional": [["Ga", 0.0216, 0.0058, 0.4067], ["Ga", 0.2494, 0.2758, 0.4088], ["Ga", 0.9767, 0.4961, 0.4072], ["Ga", 0.2236, 0.7254, 0.4017], ["Ga", 0.5431, 0.0731, 0.408], ["Ga", 0.777, 0.2881, 0.4044], ["Ga", 0.5011, 0.5224, 0.4163], ["Ga", 0.7474, 0.7439, 0.3997], ["As", 0.1214, 0.3858, 0.3655], ["As", 0.3711, 0.1335, 0.3679], ["As", 0.1279, 0.8752, 0.3631], ["As", 0.378, 0.6234, 0.3681], ["As", 0.6182, 0.387, 0.37], ["As", 0.8813, 0.1289, 0.3688], ["As", 0.6236, 0.8929, 0.3707], ["As", 0.8714, 0.6218, 0.3613], ["Ga", 0.0035, 0.2513, 0.3264], ["Ga", 0.257, 0.0006, 0.3257], ["Ga", 0.0001, 0.7509, 0.3246], ["Ga", 0.2517, 0.5013, 0.3256], ["Ga", 0.5012, 0.2543, 0.3274], ["Ga", 0.7548, 0.0048, 0.3271], ["Ga", 0.5016, 0.7572, 0.328], ["Ga", 0.7435, 0.4962, 0.3249], ["As", 0.125, 0.125, 0.2854], ["As", 0.375, 0.375, 0.2854], ["As", 0.125, 0.625, 0.2854], ["As", 0.375, 0.875, 0.2854], ["As", 0.625, 0.125, 0.2854], ["As", 0.875, 0.375, 0.2854], ["As", 0.625, 0.625, 0.2854], ["As", 0.875, 0.875, 0.2854], ["Ga", 0.0, 0.0, 0.2446], ["Ga", 0.25, 0.25, 0.2446], ["Ga", 0.0, 0.5, 0.2446], ["Ga", 0.25, 0.75, 0.2446], ["Ga", 0.5, 0.0, 0.2446], ["Ga", 0.75, 0.25, 0.2446], ["Ga", 0.5, 0.5, 0.2446], ["Ga", 0.75, 0.75, 0.2446], ["As", 0.125, 0.375, 0.2038], ["As", 0.375, 0.125, 0.2038], ["As", 0.125, 0.875, 0.2038], ["As", 0.375, 0.625, 0.2038], ["As", 0.625, 0.375, 0.2038], ["As", 0.875, 0.125, 0.2038], ["As", 0.625, 0.875, 0.2038], ["As", 0.875, 0.625, 0.2038], ["Ga", 0.0, 0.25, 0.1631], ["Ga", 0.25, 0.0, 0.1631], ["Ga", 0.0, 0.75, 0.1631], ["Ga", 0.25, 0.5, 0.1631], ["Ga", 0.5, 0.25, 0.1631], ["Ga", 0.75, 0.0, 0.1631], ["Ga", 0.5, 0.75, 0.1631], ["Ga", 0.75, 0.5, 0.1631], ["As", 0.125, 0.125, 0.1223], ["As", 0.375, 0.375, 0.1223], ["As", 0.125, 0.625, 0.1223], ["As", 0.375, 0.875, 0.1223], ["As", 0.625, 0.125, 0.1223], ["As", 0.875, 0.375, 0.1223], ["As", 0.625, 0.625, 0.1223], ["As", 0.875, 0.875, 0.1223], ["Ga", 0.9991, 0.9975, 0.0809], ["Ga", 0.2548, 0.2429, 0.0823], ["Ga", 0.0028, 0.4967, 0.0826], ["Ga", 0.2492, 0.7485, 0.0817], ["Ga", 0.4941, 0.0043, 0.0824], ["Ga", 0.7482, 0.2535, 0.0811], ["Ga", 0.5015, 0.4967, 0.0818], ["Ga", 0.7511, 0.7525, 0.0821], ["As", 0.1286, 0.3669, 0.0431], ["As", 0.3703, 0.1174, 0.0371], ["As", 0.1261, 0.8706, 0.0403], ["As", 0.3746, 0.6179, 0.0413], ["As", 0.6199, 0.3707, 0.0373], ["As", 0.8644, 0.1233, 0.0406], ["As", 0.6209, 0.8831, 0.044], ["As", 0.8785, 0.6223, 0.0419], ["Ga", 0.0305, 0.21, 0.0086], ["Ga", 0.2312, 0.0038, 0.9953], ["Ga", 0.9963, 0.7465, 0.001], ["Ga", 0.2799, 0.4625, 0.0035], ["Ga", 0.4946, 0.2387, 0.9952], ["Ga", 0.7202, 0.0157, 0.9999], ["Ga", 0.5223, 0.7346, 0.0076], ["Ga", 0.7204, 0.5359, 0.0061], ["B", 0.1119, 0.9985, 0.6267], ["O", 0.8054, 0.9205, 0.97], ["N", 0.4403, 0.8877, 0.8249], ["O", 0.3036, 0.3388, 0.7269], ["O", 0.7601, 0.7145, 0.5618], ["B", 0.7667, 0.1779, 0.532], ["B", 0.8439, 0.8549, 0.8621], ["O", 0.113, 0.4395, 0.6938], ["N", 0.7543, 0.7789, 0.8469], ["O", 0.0046, 0.2913, 0.5766], ["B", 0.3674, 0.4587, 0.7291], ["O", 0.306, 0.9355, 0.5862], ["O", 0.2212, 0.0028, 0.6432], ["N", 0.3881, 0.4988, 0.7668], ["N", 0.8076, 0.7388, 0.4492], ["B", 0.2015, 0.0849, 0.8957], ["O", 0.7037, 0.205, 0.4987], ["N", 0.8112, 0.8522, 0.9031], ["B", 0.705, 0.1279, 0.4684], ["N", 0.8653, 0.5015, 0.5634], ["O", 0.6319, 0.7107, 0.902], ["B", 0.1812, 0.8971, 0.9211], ["O", 0.8985, 0.1186, 0.8592], ["B", 0.1541, 0.966, 0.8215], ["B", 0.0553, 0.5975, 0.7917], ["N", 0.1114, 0.105, 0.9781], ["Si", 0.7661, 0.0012, 0.6602], ["O", 0.5755, 0.6144, 0.6678], ["B", 0.4239, 0.3503, 0.4635], ["Si", 0.872, 0.1894, 0.898], ["O", 0.4287, 0.9532, 0.64], ["O", 0.8879, 0.6967, 0.6209], ["O", 0.7313, 0.1448, 0.9089], ["B", 0.1719, 0.8895, 0.7519], ["B", 0.6421, 0.3368, 0.7914], ["O", 0.629, 0.048, 0.7521], ["O", 0.2166, 0.5798, 0.8921], ["Si", 0.3997, 0.1288, 0.5], ["N", 0.1496, 0.7799, 0.9067], ["Si", 0.9225, 0.8074, 0.4706], ["B", 0.3993, 0.9392, 0.4555], ["O", 0.9508, 0.1342, 0.9338], ["N", 0.5373, 0.6425, 0.7387], ["N", 0.7294, 0.4043, 0.7698], ["B", 0.0918, 0.5272, 0.9505], ["B", 0.3498, 0.4452, 0.8025], ["Si", 0.0724, 0.2114, 0.7466], ["B", 0.95, 0.0043, 0.613], ["O", 0.2635, 0.9544, 0.737], ["B", 0.8029, 0.362, 0.7383], ["N", 0.0302, 0.7127, 0.4887], ["B", 0.4296, 0.1663, 0.5743], ["N", 0.5139, 0.523, 0.9296], ["B", 0.074, 0.2067, 0.5933], ["B", 0.9116, 0.3409, 0.4701], ["O", 0.2181, 0.7339, 0.4539], ["Si", 0.4778, 0.7756, 0.4991], ["B", 0.4307, 0.534, 0.5021], ["O", 0.4863, 0.2699, 0.5653], ["Si", 0.5677, 0.657, 0.9389], ["Si", 0.6983, 0.6612, 0.4689], ["B", 0.4546, 0.6088, 0.7692], ["O", 0.7855, 0.262, 0.559], ["N", 0.6146, 0.783, 0.7902], ["B", 0.7204, 0.7744, 0.8865], ["N", 0.304, 0.7364, 0.8553], ["O", 0.9289, 0.9157, 0.8434], ["N", 0.2771, 0.1663, 0.8909], ["B", 0.8068, 0.7921, 0.711], ["N", 0.419, 0.0721, 0.5457], ["B", 0.1825, 0.7362, 0.703], ["B", 0.3346, 0.8581, 0.8418], ["N", 0.1196, 0.0089, 0.9126], ["N", 0.3552, 0.3147, 0.8031], ["N", 0.4636, 0.934, 0.7123], ["O", 0.1229, 0.2138, 0.7021], ["N", 0.4682, 0.4614, 0.5352], ["Si", 0.6136, 0.9416, 0.7208], ["O", 0.4667, 0.0421, 0.466], ["O", 0.8146, 0.0674, 0.5354], ["B", 0.3687, 0.9514, 0.5535], ["O", 0.067, 0.6073, 0.8263], ["B", 0.5109, 0.6019, 0.6323], ["B", 0.3678, 0.8287, 0.9509], ["B", 0.2817, 0.233, 0.6194], ["N", 0.4351, 0.2754, 0.4975], ["Si", 0.0199, 0.4577, 0.7302], ["N", 0.416, 0.1122, 0.7541], ["O", 0.3987, 0.3016, 0.4285], ["O", 0.5879, 0.3967, 0.8222], ["O", 0.9645, 0.2272, 0.4692], ["B", 0.7024, 0.6774, 0.5304], ["B", 0.4674, 0.3342, 0.5326], ["B", 0.4966, 0.9545, 0.6717], ["N", 0.579, 0.2236, 0.7894], ["N", 0.9814, 0.4901, 0.9396], ["O", 0.2883, 0.9593, 0.4417], ["B", 0.8613, 0.1518, 0.7194], ["O", 0.8816, 0.4393, 0.7202], ["O", 0.9995, 0.6992, 0.5578], ["O", 0.104, 0.6501, 0.9633], ["B", 0.3086, 0.7357, 0.5266], ["N", 0.1195, 0.1017, 0.4377], ["O", 0.052, 0.3499, 0.7596], ["B", 0.9671, 0.0295, 0.845], ["B", 0.712, 0.7319, 0.8107], ["O", 0.4585, 0.8353, 0.4553], ["O", 0.662, 0.1662, 0.433], ["N", 0.8291, 0.9644, 0.6166], ["O", 0.7916, 0.2497, 0.7276], ["N", 0.692, 0.8096, 0.726], ["B", 0.2759, 0.3921, 0.9354], ["N", 0.5671, 0.5587, 0.5975], ["Si", 0.3199, 0.2253, 0.7657], ["N", 0.1979, 0.4579, 0.9572], ["B", 0.2216, 0.6992, 0.8836], ["B", 0.2766, 0.4904, 0.8732], ["B", 0.8344, 0.4997, 0.5212], ["B", 0.4959, 0.7932, 0.8076], ["B", 0.0761, 0.215, 0.4538], ["N", 0.4329, 0.6794, 0.8017], ["N", 0.6145, 0.1332, 0.9727], ["B", 0.6686, 0.1433, 0.939], ["O", 0.1918, 0.2351, 0.5939], ["N", 0.8442, 0.08, 0.6885], ["O", 0.9783, 0.8862, 0.4373], ["N", 0.0291, 0.903, 0.6253], ["B", 0.3523, 0.6449, 0.8309], ["O", 0.0806, 0.6152, 0.4253], ["N", 0.6213, 0.7407, 0.5046], ["N", 0.3773, 0.8522, 0.5275], ["N", 0.2761, 0.9053, 0.9507], ["B", 0.511, 0.5937, 0.7003], ["B", 0.3767, 0.9968, 0.7353], ["N", 0.1109, 0.798, 0.7293], ["N", 0.3904, 0.357, 0.9661], ["B", 0.0123, 0.7144, 0.7365], ["N", 0.895, 0.3951, 0.5068], ["N", 0.8723, 0.3925, 0.4339], ["B", 0.0686, 0.7411, 0.9361], ["N", 0.7477, 0.578, 0.5066], ["N", 0.4595, 0.7594, 0.9548], ["N", 0.042, 0.5931, 0.752], ["Si", 0.4905, 0.2885, 0.8247], ["B", 0.0574, 0.082, 0.942], ["B", 0.6183, 0.734, 0.7515], ["Si", 0.9013, 0.8331, 0.6334], ["N", 0.646, 0.654, 0.9811], ["N", 0.6244, 0.9756, 0.6719], ["O", 0.832, 0.8436, 0.6754], ["O", 0.3806, 0.1687, 0.6105], ["O", 0.2754, 0.299, 0.6525], ["B", 0.1104, 0.6836, 0.4576], ["O", 0.1887, 0.1712, 0.7704], ["O", 0.0756, 0.055, 0.8308], ["O", 0.8799, 0.8899, 0.5071], ["B", 0.2212, 0.0546, 0.4556], ["N", 0.871, 0.3328, 0.8972], ["Si", 0.897, 0.3547, 0.5555], ["O", 0.1946, 0.7188, 0.5362], ["B", 0.7451, 0.5212, 0.7832], ["O", 0.8976, 0.7323, 0.7283], ["O", 0.459, 0.2555, 0.8685], ["N", 0.4431, 0.4758, 0.4651], ["N", 0.0398, 0.0945, 0.6086], ["O", 0.6262, 0.6276, 0.4291], ["N", 0.4005, 0.5219, 0.6964], ["B", 0.5141, 0.5131, 0.5687], ["N", 0.3904, 0.6286, 0.6327], ["O", 0.2624, 0.1085, 0.4884], ["Si", 0.2009, 0.3263, 0.6902], ["B", 0.3201, 0.9638, 0.6242], ["B", 0.8153, 0.9892, 0.5053], ["O", 0.7526, 0.0178, 0.4719], ["N", 0.9721, 0.8058, 0.9513], ["N", 0.3918, 0.6543, 0.5081], ["B", 0.5445, 0.1261, 0.7643], ["B", 0.0761, 0.7116, 0.5279], ["N", 0.2947, 0.3814, 0.895], ["O", 0.2411, 0.9421, 0.8468], ["N", 0.2343, 0.6644, 0.6814], ["B", 0.8618, 0.8639, 0.9406], ["N", 0.3253, 0.5175, 0.8355], ["N", 0.7622, 0.6262, 0.7945], ["B", 0.4618, 0.4406, 0.9478], ["Si", 0.8801, 0.646, 0.5769], ["O", 0.9555, 0.1346, 0.7469], ["B", 0.3436, 0.2651, 0.8829], ["B", 0.93, 0.4099, 0.9177], ["O", 0.1485, 0.3088, 0.4501], ["B", 0.3345, 0.6026, 0.6667], ["O", 0.1357, 0.9031, 0.7886]]}, "definitions": "The barrier for holes is the channel's valence edge less the insulator's, and that for electrons is the insulator's conduction edge less the channel's. By our own rule, the glass's valence edge passes over one filled level for every 20 anions, which in oxides usually puts it 0.2 to 0.7 eV under the highest, and with nitrogen can put it further. Its conduction edge passes over up to as many empty levels that are spread over fewer than ten atoms.", "notes_on_the_results": {"why_null": "Most of this design's stacks have no gap, so charge can cross their interfaces and pin the line-up. The mean barriers are left null, as are those of each stack with no gap."}, "run_times": ["r²SCAN and HSE06 on the channel's crystal in our DFT code (8 atoms): 46 s on 16 vCPUs (Intel Xeon).", "melt, quench and vibrations of the glass with PET-MAD, 6 runs (139 atoms): 1,446 to 3,220 s each on 4 vCPUs (AMD EPYC, Intel Xeon).", "r²SCAN relaxation of the glass in our DFT code, 6 runs (139 atoms): 175 to 737 s each on 16 vCPUs (AMD EPYC, Intel Xeon).", "levels of the glass in our DFT code, once with HSE06 and twice with dielectric-dependent PBE0, 6 runs (139 atoms): 303 to 923 s each on 16 vCPUs (AMD EPYC, Intel Xeon).", "melt and quench of the insulator on the channel with PET-MAD, 10 runs (280 atoms): 1,276 to 3,582 s each on 16 vCPUs (AMD EPYC).", "r²SCAN relaxation of the stack in our DFT code, 10 runs (280 atoms): 317 to 791 s each on 16 vCPUs (AMD EPYC, Intel Xeon)."]}